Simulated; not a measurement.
{"formula": "CuBSeS", "space_group": "I2_12_12_1", "property": "band gap under pressure", "method": {"name": "r²SCAN, from cells of slightly less and more volume with the shape and atoms relaxed, at 0 K", "program": "dft", "known_error": "In our tests of r²SCAN on nine mostly stiff crystals without moments, the gap's dE/d ln V was on average 1.0 eV from the measured one and its dE/dP 7 meV per GPa, though a soft crystal's error per GPa can be many times that."}, "notes": ["The remaining notes are on the crystal's structure and ground state.", "r²SCAN puts Cu's and Ag's filled d levels too high, so such a compound's gap is typically 0.6 to 1.1 eV too narrow, and can close."], "caution": "Some of these results are doubtful; see the notes after them.", "structure": {"cell": {"a": 5.032, "b": 5.237, "c": 9.355}, "sites": [["Cu", "4c", 0, 0.25, 0.1079], ["B", "4c", 0, 0.25, 0.6181], ["Se", "4a", 0.2905, 0, 0.25], ["S", "4b", 0.25, 0.5593, 0]], "relaxed_in": "r²SCAN", "starting_structure": "a calculated one from the Open Quantum Materials Database"}, "values": {"gap_slope_with_pressure_meV_per_GPa": null, "gap_slope_with_log_volume_eV": null, "least_direct_gap_slope_with_log_volume_eV": 1.47, "hydrostatic_bulk_modulus_GPa": 109}, "ground_state": {"method": "r²SCAN", "program": "dft", "energy_above_hull_meV_per_atom": 37, "band_gap_eV": 1.84, "magnetic_order": "none"}, "notes_on_the_results": {"notes": ["With 2% less and more volume (steps of 0.02 in ln V), and the shape and atoms relaxed, the pressure changes by +2.27 and −2.07 GPa, which is a bulk modulus of 109 GPa. Each 1% of volume changes a by 0.36%, b by 0.30% and c by 0.33%.", "The r²SCAN gap changes by −24 meV when squeezed and by +12 meV when stretched. Those make no single slope, as the bottom of the conduction bands moves to another k-point when squeezed. The squeezed side alone gives a dE/d ln V of 1.21 eV and the stretched side 0.58, and neither counts as a result.", "The least direct gap changes by −30 meV when squeezed and by +29 meV when stretched, so its dE/d ln V is 1.47 eV and its dE/dP is −13.5 meV per GPa."]}, "run_times": {"this_property": ["r²SCAN relaxation in a fixed cell, 6 runs (8 atoms, 300 k-points): from 8 s (1 step) to 22 s (5 steps) on 16 vCPUs (AMD EPYC), summing to 84 s.", "r²SCAN single point with band energies, 3 runs (8 atoms, 75 k-points): from 13 s (bands at 46 k-points) to 14 s (bands at 47 k-points) on 4 vCPUs (AMD EPYC), summing to 41 s.", "Together these used 25 vCPU-minutes."]}}